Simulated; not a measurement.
{"formula": "FeV2(PO4)3", "space_group": "P-1", "property": "band gap", "method": {"name": "HSE06, without phonons or spin–orbit coupling", "program": "dft", "known_error": "In our tests on 44 magnetic insulators of 3d metals, HSE06 missed the measured gap, mostly an edge of absorption, by 0.7 eV on average, and was usually too wide."}, "notes": ["The least direct gap is taken within one spin.", "HSE06 can hold up moments and open a false gap in a compound that is really a metal, as many with one d electron or a mixed valence are.", "Coordinates of k are in the reciprocal axes of the conventional cell.", "The remaining notes are on the crystal's structure and ground state.", "r²SCAN+U can choose the wrong magnetic order, or give one to a crystal that really has none.", "With a U, an order of the d orbitals can distort a crystal far more than it really does."], "values": {"band_gap_eV": 1.4, "gap_type": "indirect", "valence_top_at": "zone-boundary point k = (0.5, 0, 0.5)", "conduction_bottom_at": "zone-boundary point k = (0, 0.5, 0.5)", "least_direct_gap_eV": 1.43, "least_direct_gap_at": "zone-boundary point k = (0.5, 0, 0.5)", "sizes_of_the_largest_moments_within_atomic_spheres_μB": {"Fe": 3.57, "V": 1.51}}, "structure": {"cell": {"a": 8.398, "b": 8.428, "c": 8.514, "alpha": 60.48, "beta": 60.77, "gamma": 60.94}, "sites": [["Fe", "1a", 0, 0, 0], ["Fe", "1h", 0.5, 0.5, 0.5], ["V", "2i", 0.1429, 0.14, 0.1394], ["V", "2i", 0.3549, 0.357, 0.3569], ["P", "2i", 0.0419, 0.7497, 0.4584], ["P", "2i", 0.2514, 0.5402, 0.9574], ["P", "2i", 0.4588, 0.042, 0.7478], ["O", "2i", 0.0038, 0.8061, 0.6179], ["O", "2i", 0.0506, 0.9128, 0.2639], ["O", "2i", 0.0915, 0.7367, 0.9448], ["O", "2i", 0.1185, 0.3201, 0.5008], ["O", "2i", 0.1913, 0.3827, 0.9871], ["O", "2i", 0.2404, 0.5882, 0.4337], ["O", "2i", 0.2613, 0.0512, 0.9057], ["O", "2i", 0.3176, 0.493, 0.1189], ["O", "2i", 0.3856, 0.9926, 0.1869], ["O", "2i", 0.4173, 0.5608, 0.7627], ["O", "2i", 0.4416, 0.2409, 0.5843], ["O", "2i", 0.4938, 0.1172, 0.3223]], "relaxed_in": "r²SCAN+U (U = 2.5 eV on Fe and 1 eV on V)", "starting_structure": "a calculated one from the Materials Project"}, "ground_state": {"method": "r²SCAN+U", "program": "dft", "energy_above_hull_meV_per_atom": 21, "band_gap_eV": 0.24, "magnetic_order": "ferromagnetic"}, "notes_on_the_results": {"notes": ["Both edges belong to the majority spin.", "The remaining notes are on the crystal's structure and ground state.", "The crystal's relaxation began in space group R-3c with 36 atoms in the primitive cell, and didn't keep that symmetry."]}, "run_times": {"this_property": ["HSE06 single point with band energies, 3 runs (36 atoms, 3×3×3 k-mesh, spin-polarised): from 1.9 min (bands at 7 k-points) to 2.3 min (bands at 10 k-points) on 32 vCPUs (AMD EPYC), summing to 6.4 min."]}}